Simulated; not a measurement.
{"film": "amorphous GeS₂", "guest": "Na", "method": "Plane-wave PAW DFT in our DFT code, at Γ, in fixed periodic cells with one added atom of the guest. Many starts were proposed by a learned potential, and r²SCAN found every structure here, with a cutoff of 330 eV, coarse grids and a held total spin. Energies are single points at those structures, with a free spin and the program's search for lower electronic states, in r²SCAN, r²SCAN+rVV10 and PBEsol at 570 eV, and in HSE06 and DD-PBE0 at 510 eV. (The cutoffs are smooth, and the program's warnings quote their upper ends, 10% higher.) Another method may prefer another site, spin or path than r²SCAN's. DD-PBE0 is PBE0 with 1/ε∞ of exact exchange, here 0.23. A full shell with a wide gap was tested for a magnetic state only in r²SCAN. There is no spin–orbit coupling, and no thermal or zero-point term. A cell's highest filled and lowest empty Kohn–Sham levels are given where they lie at the guest, shifted for its images, which can put them outside the gap.", "cells": "The film is modelled by 6 periodic cells, with no surface, which were chosen from 10 for a low energy and a wide gap. First a learned NEP potential quenched them from the melt at a median rate of about 0.5 K/ps under 0.3 GPa, and the learned PET-MAD-S 1.6 annealed those. r²SCAN, in an earlier build of our DFT code, then aged each by keeping whichever of over 100 local disturbances lowered it, and r²SCAN+rVV10 relaxed it to zero stress. This record uses 2 of them. ", "check_against_measurements": "We found no measured energy of solution or charge level to check these against. In As₂Se₃, cells with Cu, Ag or Au are stablest at −1 at mid-gap, while tracers of all three drift as about +1 in the real glass. In HSE06, +1 lies under 0.1 eV higher (4% of the gap or less). The guest's Bader charge is nearly the same at both, so the glass holds the two further electrons. Ten ions' bonds in silica, two silicate glasses and As₂Se₃ were a mean of 3.7% from those in X-ray absorption, and mostly too long, which missed our mark of 3%. The measured ions have compensating charges nearby, which these lack, and six are in a glass of another composition.", "known_errors": "Cells scatter by a median 0.14 eV, and in 10 trials another seed's first search moved the stablest energy by a mean of 0.15 eV (each about 6% of a typical one), and at worst by 0.65 eV. In cells four times as large, 9 energies at charge +1 moved by a mean of 0.02 eV (about 1%), 16 at +2 by 0.10 eV (2%), and 10 at higher charges by 0.25 eV (5%), and at worst by 0.53 eV. About a tenth of charged sites have a potential that is centred away from the guest, and can be further off. VASP's r²SCAN, at the same structures, differed from 21 energies of solution by a mean of 0.04 eV (1.5%). A search twice as hard found a site over 0.1 eV lower for 16 of 81 charges, and ended that much higher for 3. Real films have rarer and deeper sites, and other defects, than a few small cells do, and their density may differ.", "film_alone": {"atoms_in_a_cell": {"Ge": 34, "S": 68}, "density_g_per_cm3": 2.77, "r²SCAN_permittivity_at_Γ_as_a_median_of_three_cells": {"static": 6.29, "optical": 4.33}, "flaws_summed_over_these_cells": {"Ge with 2 bonds": 3, "Ge with 3 bonds": 2}}, "definitions": "An energy of solution is that of moving one atom from its own crystal (bcc Na, relaxed in each semilocal method on a dense mesh), or from the vacuum, to the lowest site found in a cell. Any electrons go to or from the middle of that method's gap. A real contact sets another Fermi level, and each eV higher adds the charge × 1 eV, so a negative energy needn't mean that the metal dissolves. A charge is the whole cell's, and needn't be the guest's oxidation state. Its images are corrected by Kumagai and Oba's scheme. Charges from 0 to +1 were tried. A learned potential relaxed over 100 starts in a cell, in its voids and its bonds, and at each charge r²SCAN relaxed the lowest few and some others. The guest replaces no atom, so a slow reaction with the film could end lower. A charge has values only if r²SCAN leaves no loose electron, hole or spin in the film in at least half of the cells, though the film's own bonds may take up or give a pair of electrons. A level under 0 or over the gap lies in a band. Two of the film's atoms count as bonded up to 0.33 Å over their covalent radii's sum, unless both are Si, Ge, B or P and they share two or more N, O or C neighbours. A bond is listed as broken or made only if their distance also changes by over 0.5 Å, and a metal's contacts with metals, Si or Ge aren't listed.", "stablest_charge_at_mid-gap": {"r²SCAN": "+1", "r²SCAN+rVV10": "+1", "PBEsol": "+1", "HSE06": "+1", "DD-PBE0": "+1"}, "its_mean_energy_of_solution_eV": {"from_its_crystal": {"r²SCAN": -1.86, "r²SCAN+rVV10": -1.94, "PBEsol": -1.77}, "from_the_free_atom": {"r²SCAN": -2.94, "r²SCAN+rVV10": -3.08, "PBEsol": -2.92, "HSE06": -2.83, "DD-PBE0": -2.83}}, "references'_moments_μB": {"the_free_atom": 1.0}, "methods_agree_on": {"the_sign_from_its_crystal": true, "the_sign_from_the_free_atom": true}, "by_charge": {"+1": {"mean_from_its_crystal_eV": {"r²SCAN": -1.86, "r²SCAN+rVV10": -1.94, "PBEsol": -1.77}, "mean_from_the_free_atom_eV": {"r²SCAN": -2.94, "r²SCAN+rVV10": -3.08, "PBEsol": -2.92, "HSE06": -2.83, "DD-PBE0": -2.83}, "r²SCAN_lowest_sites": {"cell 1": {"from_its_crystal_eV": -1.85, "charge_correction_in_that_eV": 0.22, "film's_bonds_changed": "none", "neighbours_Å": "S 2.73, S 2.81, S 2.84, S 2.86, S 3.11", "guest's_Bader_charge_e": 0.88, "cell's_moment_μB": 0, "atoms_within_3.6_Å_of_the_guest_xyz": "S -2.59 -0.36 -0.80; S 0.00 2.78 -0.39; S -0.78 -0.57 2.68; S 2.49 -0.84 -1.14; S -0.21 -3.05 -0.61; S 2.83 0.75 2.09"}, "cell 2": {"charge_correction_in_that_eV": 0.18, "film's_bonds_changed": {"broken": {"Ge–S": 1}, "made": {"Ge–S": 1}}, "neighbours_Å": "S 2.78, S 2.80, S 2.90, S 3.00, S 3.01", "guest's_Bader_charge_e": 0.88, "cell's_moment_μB": 0, "atoms_within_3.6_Å_of_the_guest_xyz": "S 2.69 0.68 -0.15; S -1.56 1.18 -2.00; S 0.27 -0.96 2.72; S -2.77 -0.94 0.65; S 0.10 -2.99 -0.30; Ge -1.97 -0.80 2.75; S 0.76 3.37 -0.41; Ge 0.85 -2.96 1.84"}}}}, "charges_with_no_value": {"0": "In r²SCAN much of the spin lies in the film, away from the guest, in most or all of the cells."}, "doubts": ["Some of these results are doubtful; see the notes after them."], "notes_on_the_results": {"doubts": ["The search found the cell lower at mid-gap at charge 0, which has no value.", "At charge +1 in cell 2, the guest binds to or undoes a flaw of the cell's own (Ge with 3 bonds), which may hold some of the charge, and may be rarer in a real film.", "At charge +1 in cell 2, the film ends 0.37 eV lower in r²SCAN once the guest is taken out again, and that gain isn't counted."]}, "run_times": ["the guest's starting places, by geometry alone, 2 runs: 7 to 8 s each on 4 vCPUs (AMD EPYC 9755).", "relaxations with a learned potential, and not DFT, 8 runs (103 atoms): 5 to 9 s each on one shared H100.", "relaxations at each charge, in r²SCAN at the searches' cutoff, in our DFT code, 2 runs (103 atoms): 44 to 53 s each on one H100.", "single points in r²SCAN, then r²SCAN+rVV10, then PBEsol, with the search for lower states, in our DFT code, 4 runs (102 to 103 atoms): 80 to 158 s each on 8 vCPUs (AMD EPYC, AMD EPYC 9755).", "single points in HSE06, then DD-PBE0, with the search for lower states, in our DFT code, 2 runs (102 atoms): 15 to 22 s each on one H200.", "single points in HSE06, then DD-PBE0, with the search for lower states, in our DFT code, 2 runs (103 atoms): 17 to 21 s each on one H100.", "relaxations of the film with the guest taken out, in r²SCAN at the searches' cutoff, in our DFT code, 2 runs (102 atoms): 91 to 137 s each on 4 vCPUs (AMD EPYC 9755).", "relaxations at each charge, in r²SCAN at the searches' cutoff, in our DFT code: 1 s on 4 vCPUs (AMD EPYC 9755).", "single points in r²SCAN, with the search for lower states, in our DFT code (102 atoms): 111 s on 8 vCPUs (AMD EPYC 9755).", "the free atom in r²SCAN, in our DFT code (1 atoms): 24 s on 8 vCPUs (AMD EPYC).", "the free atom in r²SCAN+rVV10, in our DFT code (1 atoms): 30 s on 8 vCPUs (AMD EPYC).", "the free atom in PBEsol, in our DFT code (1 atoms): 10 s on 8 vCPUs (AMD EPYC).", "the free atom in HSE06, in our DFT code (1 atoms): 23 s on 8 vCPUs (AMD EPYC).", "the free atom in DD-PBE0, in our DFT code (1 atoms): 22 s on 8 vCPUs (AMD EPYC).", "the guest's own crystal, relaxed in r²SCAN, in our DFT code (1 atoms): 10 s on 8 vCPUs (AMD EPYC).", "the guest's own crystal, relaxed in r²SCAN+rVV10, in our DFT code (1 atoms): 10 s on 8 vCPUs (AMD EPYC).", "the guest's own crystal, relaxed in PBEsol, in our DFT code (1 atoms): 8 s on 8 vCPUs (AMD EPYC)."]}